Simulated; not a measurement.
{"formula": "CsPr(SO4)2", "space_group": "Pnna", "property": "elastic stiffness", "method": {"name": "r²SCAN, from the stresses under strains of about 1% with the atoms relaxed, at 0 K", "program": "our DFT code", "known_error": "In our tests of r²SCAN on semiconductors and insulators without moments, the bulk modulus was typically 6% from the measured one (167 crystals), and the shear modulus 4%, mostly too high (57)."}, "notes": ["The constants are the independent ones, in Voigt's notation, with x along a and y in the plane of a and b.", "The first three moduli are a polycrystal's, as Hill's means of Reuss's and Voigt's bounds, and they give the sound speeds and the Debye temperature. The hydrostatic bulk modulus is a single crystal's, in the limit of zero pressure. The minimum conductivity is Cahill's estimate of what vibrations alone would carry in the same solid fully disordered, at high temperature, and isn't the crystal's.", "An elastically stable crystal can still have unstable vibrations.", "With 4f held in the core, any softening from those electrons' order or their response to a strain is left out. In our tests on 19 such crystals of trivalent lanthanides, eight of them elements, the bulk modulus was typically 4% from the measured one.", "The remaining notes are on the crystal's structure and ground state.", "Pr is calculated as trivalent, with its 4f electrons held in the core, so their moment and levels are left out. Its PAW file is pslibrary's, regenerated with an added f projector that was set by agreement with VASP.", "Pr's filled 4f level can really lie above the anions' bands, and narrow the gap greatly.", "The gap in r²SCAN is usually too narrow, unless a real 4f level lies inside it."], "values": {"bulk_modulus_GPa": 30.8, "shear_modulus_GPa": 17.0, "young_modulus_GPa": 43.1, "poisson_ratio": 0.27, "elastically_stable": true, "elastic_constants_GPa": {"C11": 53.4, "C12": 21.0, "C13": 26.3, "C22": 32.4, "C23": 20.9, "C33": 74.7, "C44": 15.6, "C55": 29.8, "C66": 15.3}, "density_g_per_cm3": 4.13, "hydrostatic_bulk_modulus_GPa": 28.6, "bulk_modulus_bounds_GPa": [28.6, 33.0], "shear_modulus_bounds_GPa": [15.7, 18.3], "universal_anisotropy_index": 0.98, "bulk_over_shear_modulus": 1.81, "young_moduli_along_x_y_z_GPa": [37.1, 22.3, 57.1], "linear_compressibilities_along_x_y_z_per_TPa": [7.48, 23.3, 4.24], "longitudinal_sound_speed_km_per_s": 3.6, "transverse_sound_speed_km_per_s": 2.03, "mean_sound_speed_km_per_s": 2.26, "debye_temperature_K": 269, "minimum_lattice_thermal_conductivity_W_per_m_K": 0.68}, "measured": ["Measured: density 4.236 g/cm³ (orthorhombic, single crystal, X-ray density).", "Measured: density 4.2 g/cm³ (orthorhombic, single crystal, directly measured density)."], "structure": {"cell": {"a": 9.636, "b": 14.142, "c": 5.493}, "sites": [["Cs", "4d", 0.0771, 0.25, 0.25], ["Pr", "4c", 0.25, 0, 0.6768], ["S", "8e", 0.0856, 0.5851, 0.2629], ["O", "8e", 0.0619, 0.1138, 0.776], ["O", "8e", 0.0956, 0.0166, 0.3033], ["O", "8e", 0.1523, 0.6025, 0.5008], ["O", "8e", 0.1576, 0.6387, 0.0672]], "relaxed_in": "r²SCAN", "starting_structure": "a measured one from the Crystallography Open Database"}, "ground_state": {"method": "r²SCAN", "program": "our DFT code", "energy_above_hull_meV_per_atom": 0, "magnetic_order_without_4f_moments": "none"}, "run_times": {"this_property": ["Our DFT code, r²SCAN relaxation in a fixed cell for the elastic constants, 7 runs (48 atoms, 30 k-points): from 35 s (3 steps) to 2.0 min (6 steps) on 16 vCPUs (Intel Xeon), summing to 8.6 min."]}}